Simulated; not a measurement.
{"formula": "TiMnCu4Al2", "space_group": "P4/mmm", "property": "magnetic moments under pressure", "method": {"name": "r²SCAN, from cells of slightly less and more volume with the shape and atoms relaxed, at 0 K", "program": "dft", "known_error": "In our tests of r²SCAN on three strongly magnetic metals, the net moment's fall with pressure was within 12% of the measured one in two of them, but three times too small in YFe₂, and in 29 crystals whose d ln m/d ln V was 1 or more, another meta-GGA found no magnetic order in half, and typically differed by a factor of two in the rest."}, "notes": ["The remaining notes are on the crystal's structure and ground state.", "r²SCAN can give a metal moments that are too large, or that the real one lacks, and can choose the wrong order."], "structure": {"cell": {"a": 4.234, "c": 5.892}, "sites": [["Ti", "1a", 0, 0, 0], ["Mn", "1d", 0.5, 0.5, 0.5], ["Cu", "4i", 0, 0.5, 0.2494], ["Al", "1b", 0, 0, 0.5], ["Al", "1c", 0.5, 0.5, 0]], "relaxed_in": "r²SCAN", "starting_structure": "a calculated one from the Open Quantum Materials Database"}, "values": {"log_moment_slope_with_log_volume": 0.35, "hydrostatic_bulk_modulus_GPa": 138}, "ground_state": {"method": "r²SCAN", "program": "dft", "energy_above_hull_meV_per_atom": 15, "magnetic_order": "ferromagnetic"}, "notes_on_the_results": {"notes": ["With 2% less and more volume (steps of 0.02 in ln V), and the shape and atoms relaxed, in the same magnetic order, the pressure changes by +2.88 and −2.63 GPa, which is a bulk modulus of 138 GPa. Each 1% of volume changes a by 0.33% and c by 0.34%.", "The integral of the spin density's size, which is 0.60 μB per atom, changes by −0.69% when squeezed and by +0.70% when stretched, so d ln m/d ln V is 0.35. The net moment changes by −0.022 and +0.023 μB per formula unit."]}, "run_times": {"this_property": ["r²SCAN relaxation in a fixed cell, 7 runs (8 atoms, 810 k-points, spin-polarised): from 14 s (1 step) to 22 s (3 steps) on 16 vCPUs (Intel Xeon), summing to 1.9 min."]}}